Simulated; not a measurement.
{"formula": "La6Sn3N2", "space_group": "I4/mmm", "property": "relaxed structure and formation energy", "method": {"name": "r²SCAN", "program": "dft", "known_error": "On alloys and other crystals with few anions or none in our tests, it missed measured formation enthalpies by 0.05 eV per atom and volumes by 1.5% on average. Its competing phases and elements may have used one too. Put on one zero, their energies agreed within 0.13 meV per atom in nine of ten, but about one magnetic run in fifty ended in another state."}, "notes": ["A learned potential took the relaxation's first steps, and DFT finished it. No distortion of lower symmetry was looked for, except any that an order of spins or orbitals brings, so the crystal may be unstable against one.", "The values with spin–orbit coupling rest on a further run, with no atom moved. All the others leave it out.", "The hull is built from a list of measured and predicted phases of these elements, in the same method. Most of those were relaxed by a learned potential and then loosely by DFT, which in a few left the potential's cell as it was.", "The states at the Fermi level are averaged over about 0.1 eV.", "A label such as La1 counts that element's sites, in the structure's order.", "The formation energy is relative to double hcp La, grey Sn and N₂ molecules.", "Our list of phases has no other structure of this formula, so none was compared."], "caution": "Some of these results are doubtful; see the notes after them.", "values": {"formation_energy_eV_per_atom": -1.158, "energy_above_hull_meV_per_atom": 0, "cohesive_energy_eV_per_atom": 5.06, "band_gap_eV": 0.0, "states_at_fermi_level_per_eV_per_atom": 0.14, "unenhanced_sommerfeld_coefficient_mJ_per_K2_per_mol_of_atoms": 0.33, "density_g_per_cm3": 6.13, "volume_Å3_per_atom": 29.99, "magnetic_order": "none", "formation_energy_with_spin_orbit_eV_per_atom": -1.161, "band_gap_with_spin_orbit_eV": 0.0, "states_at_fermi_level_with_spin_orbit_per_eV_per_atom": 0.15, "dimensions_of_bonding": 3, "is_polar": false, "nearest_neighbours_Å": {"La–N": 2.34, "La–Sn": 3.36}, "neighbours": {"La1": "1 N at 2.34 Å, 5 Sn (1 at 3.44 and 4 at 3.57 Å) and 4 La at 3.82 Å", "La2": "2 N at 2.56 Å (155° apart), 4 Sn (2 at 3.36 and 2 at 3.45 Å) and 6 La (4 at 3.53 and 2 at 3.82 Å)", "Sn1": "8 La at 3.36 Å [distorted cube]", "Sn2": "9 La (1 at 3.44, 4 at 3.45 and 4 at 3.57 Å)", "N": "5 La (1 at 2.34 and 4 at 2.56 Å) [NLa₅ square pyramid]"}, "lowest_mixture_of_other_formulas": [{"formula": "La4Sn3", "space_group": "I-43d", "share_of_atoms": 0.636, "formation_energy_eV_per_atom": -0.931, "structure_is_by_analogy": true}, {"formula": "LaN", "space_group": "I4mm", "share_of_atoms": 0.364, "formation_energy_eV_per_atom": -1.531, "structure_is_from": "our own calculations"}], "energy_above_that_mixture_meV_per_atom": -9}, "structure": {"cell": {"a": 4.997, "c": 26.428}, "sites": [["La", "4e", 0, 0, 0.3054], ["La", "8g", 0, 0.5, 0.0851], ["Sn", "2a", 0, 0, 0], ["Sn", "4e", 0, 0, 0.1752], ["N", "4e", 0, 0, 0.3938]], "relaxed_in": "r²SCAN", "before_relaxation": {"source": "a calculated one from the Alexandria database", "space_group": "I4/mmm", "cell": {"a": 4.994, "c": 26.443}, "sites": [["La", "4e", 0, 0, 0.3053], ["La", "8g", 0, 0.5, 0.0854], ["Sn", "2a", 0, 0, 0], ["Sn", "4e", 0, 0, 0.1754], ["N", "4e", 0, 0, 0.3934]]}}, "notes_on_the_results": {"notes": ["The LaN in the mixture lies 12 meV per atom below a measured form, which is in space group Fm-3m (COD 1537959).", "The relaxed crystal is itself among the listed phases, one from Alexandria.", "No lower state came from starting with parallel spins.", "It has no gap, as the valence and conduction bands overlap, by at least 0.21 eV.", "With spin–orbit coupling it has no gap, as the valence and conduction bands overlap by at least 0.07 eV. Without it there is none, as they overlap by at least 0.21 eV. The two overlaps come from different k-points, so a change in them needn't all be the coupling's.", "Its bands, in r²SCAN, touch or overlap only slightly, and that functional can close a real gap."]}, "run_times": {"relaxation_and_ground_state": ["The learned potential PET-MAD, first guess at the structure, which DFT may not use (11 atoms): 10 s on 4 vCPUs (Intel Xeon).", "r²SCAN single point, 5 runs (11 atoms): from 9 s (25 k-points, spin-polarised) to 30 s (288 k-points) on 4 vCPUs (AMD EPYC), summing to 98 s.", "r²SCAN relaxation (11 atoms, 128 k-points, 5 steps): 15 s on 16 vCPUs (AMD EPYC).", "r²SCAN single point with band energies, 2 runs (11 atoms, 128 k-points): 13 s (bands at 91 k-points) and 24 s (bands at 256 k-points) on 16 vCPUs (AMD EPYC).", "r²SCAN single point with band energies, 2 runs (11 atoms, 128 k-points): 22 s (bands at 24 k-points) and 25 s (bands at 26 k-points) on 4 vCPUs (AMD EPYC).", "r²SCAN single point with density of states (11 atoms, 64 k-points, 512-point k-mesh for the density of states): 25 s on 4 vCPUs (AMD EPYC).", "r²SCAN+SOC single point with density of states (11 atoms, 64 k-points, 512-point k-mesh for the density of states): 31 s on 16 vCPUs (AMD EPYC).", "r²SCAN+SOC single point with band energies (11 atoms, 64 k-points, bands at 12 k-points): 15 s on 16 vCPUs (AMD EPYC).", "Together these used 38 vCPU-minutes."]}}